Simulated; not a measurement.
{"formula": "Co2Ni6Ir", "space_group": "C2/m", "property": "magnetic ground state among collinear orders", "method": {"name": "r²SCAN", "program": "dft", "known_error": "On metals of V to Ni other than oxides and halides in our tests, it told rightly whether a magnet has a net moment or is an antiferromagnet in 82 of 96, made strong magnets' net moments 14% too large on average, and gave moments to 13 of 22 that have no magnetic order. Its competing phases and elements may have used any of our builds. Put on one zero, their energies agreed within 0.13 meV per atom in nine of ten, but about one magnetic run in fifty ended in another state."}, "notes": ["The moments are spins alone, and a site's is that within a sphere whose radius is about 0.4 of its atom's shortest bond.", "A label such as Ni1 counts that element's sites, in the structure's order.", "The values with spin–orbit coupling rest on a further run, with no atom moved and the spins started along c. All the others leave it out.", "Moments that are too large can reverse the polarisation's sign, as they do in iron.", "r²SCAN puts the magnetic metals Cr, Fe and Co too low in energy beside many of their compounds, so one that has been made can seem unstable, most of all where that element is among its competing phases.", "In our tests r²SCAN made most magnetic metals' net moments too large, a few by over half. A weak moment can be several times too large, and even a large one may not be real.", "The magnetic orders were compared without spin–orbit coupling, which is strong on Ir, and can change which is lowest."], "caution": "Some of these results are doubtful; see the notes after them.", "values": {"magnetic_order": "ferromagnetic", "kind_of_order_is_decided_in_this_method": true, "net_moment_μB_per_formula_unit": 9.19, "magnetisation_T": 1.07, "site_moments_μB": {"Co": 2.02, "Ni1": 0.83, "Ni2": 0.82, "Ni3": 0.84, "Ir": 0.83}, "spin_polarisation_at_fermi_level_percent": -67, "with_spin_orbit": {"sizes_of_spin_moments_μB": {"Co": 2.01, "Ni": 0.82, "Ir": 0.79}, "net_spin_moment_μB_per_formula_unit": 9.09}, "without_it_on_the_same_k_points": {"sizes_of_spin_moments_μB": {"Co": 2.02, "Ni": 0.83, "Ir": 0.83}, "net_spin_moment_μB_per_formula_unit": 9.2}, "list_of_orders": [{"order": "parallel spins", "energy_meV_per_magnetic_atom": 0}, {"order": "spins opposed in all of the Co–Ni3 pairs at 2.44 Å, none at 2.46 Å, all of the Ni1–Ni1 pairs at 2.46 Å and none of the Ni1–Ni2 pairs at 2.48 Å (0.3 to 0.8 μB on Ni)", "energy_meV_per_magnetic_atom": 63}, {"order": "spins opposed in half of the Co–Ni3 pairs at 2.44 Å, half at 2.46 Å, none of the Ni1–Ni1 pairs at 2.46 Å and none of the Ni1–Ni2 pairs at 2.48 Å (0.6 μB on Ir)", "energy_meV_per_magnetic_atom": 78}]}, "structure": {"cell": {"a": 8.009, "b": 3.515, "c": 7.549, "beta": 109.84}, "sites": [["Co", "4i", 0.3301, 0, 0.7691], ["Ni", "4i", 0.0006, 0, 0.663], ["Ni", "4i", 0.3337, 0, 0.1149], ["Ni", "4i", 0.3331, 0, 0.4476], ["Ir", "2a", 0, 0, 0]], "relaxed_in": "r²SCAN", "starting_structure": "a calculated one from the Alexandria database"}, "ground_state": {"method": "r²SCAN", "program": "dft", "energy_above_hull_meV_per_atom": 22}, "notes_on_the_results": {"notes": ["By their coarse meshes of k-points, the list's energies can be several meV off.", "The polarisation is averaged over about 0.1 eV, and is negative since it favours the minority spin.", "This is the lowest state found from 45 collinear starts. The list's distances and energies, per Co or Ni atom, are from rougher runs with fewer k-points, on the structure relaxed from parallel spins. With the two compared states relaxed and with the full k-points, the best other state lies 61 meV per Co or Ni atom higher. The list leaves out further states, from +92 up."]}}